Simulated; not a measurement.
{"formula": "Cd4TeSe3", "space_group": "R3m", "property": "orbital make-up of the electronic states", "method": {"name": "r²SCAN+rVV10, with Löwdin's projections of the states", "program": "our DFT code", "known_error": "In our tests on 61 crystals, our DFT code and VASP agreed within 0.05 eV on a centre and 1 point on a share nine times in ten, but another choice of orbitals often changes a share by 10 to 60% of itself, and typically moves a centre by 0.1 eV, or by 0.3 for an early metal's d and 0.7 for a metal's p."}, "notes": ["Our DFT code projects the states on free atoms' orbitals, made orthogonal by Löwdin's method, and our own script averages over energy, so counts and shares are approximate.", "A shell's centre is the mean energy of the middle 80% of its filled states, over all its element's atoms, and its marks are the means around their 10% and 90% points. Its count includes its share of the bonds, so a formally empty shell has one too.", "In our tests against measurement (in arXiv:1505.05245 and arXiv:2007.11150), r²SCAN put the d states of Zn and Cd 1.6 to 3.2 eV too high.", "Energies are from the valence-band top, and states are counted down to −17 eV. A shell may have gaps between its marks, so its centre is a mean and needn't be a level. Weight in a distant band can pull a mark far out, and the centre too.", "The shares of the highest filled and the lowest empty state are means over any states that are degenerate with them. Those within 0.3 eV can differ, since a flatter band nearby can outweigh that state.", "These states are calculated without spin–orbit coupling, which would split Se 4p and Te 5p, and could mix or swap the make-up of the band edges.", "The remaining notes are on the crystal's structure and ground state.", "The ground state's two gaps alone don't show whether spin–orbit coupling has inverted the bands.", "With spin–orbit coupling a gap in r²SCAN+rVV10 is usually too narrow, unless the bands are inverted, so it needn't be nearer the real one than the gap without."], "caution": "Some of these results are doubtful; see the notes after them.", "values": {"filled_shells": {"Cd 4d": {"electrons_per_atom": 10.0, "centre_eV": -8.42, "lower_mark_eV": -8.6, "upper_mark_eV": -8.0}, "Te 5s": {"electrons_per_atom": 1.9, "centre_eV": -10.86, "lower_mark_eV": -11.3, "upper_mark_eV": -6.9}, "Te 5p": {"electrons_per_atom": 5.1, "centre_eV": -2.05, "lower_mark_eV": -4.7, "upper_mark_eV": -0.6}, "Se 4p": {"electrons_per_atom": 5.2, "centre_eV": -2.58, "lower_mark_eV": -5.0, "upper_mark_eV": -1.3}}, "shares_within_0.3_eV_of_the_valence_band_top_percent": {"Te 5p": 85, "Se 4p": 8, "Cd 4d": 4, "the rest": 3}, "shares_within_0.3_eV_of_the_conduction_band_bottom_percent": {"Se 4p": 9, "Te 5s": 3, "Te 5p": 3, "the rest": 84}, "shares_of_the_highest_filled_state_percent": {"Te 5p": 87, "Se 4p": 7, "Cd 4d": 4, "the rest": 2}, "shares_of_the_lowest_empty_state_percent": {"Te 5s": 4, "Se 4p": 1, "the rest": 95}}, "structure": {"cell": {"a": 4.388, "c": 42.991}, "sites": [["Cd", "3a", 0, 0, 0], ["Cd", "3a", 0, 0, 0.2419], ["Cd", "3a", 0, 0, 0.4943], ["Cd", "3a", 0, 0, 0.747], ["Te", "3a", 0, 0, 0.3074], ["Se", "3a", 0, 0, 0.0612], ["Se", "3a", 0, 0, 0.5559], ["Se", "3a", 0, 0, 0.8085]], "relaxed_in": "r²SCAN+rVV10", "starting_structure": "a calculated one from the Alexandria database"}, "ground_state": {"method": "r²SCAN+rVV10", "program": "our DFT code", "energy_above_hull_meV_per_atom": 14, "magnetic_order": "none"}, "notes_on_the_results": {"notes": ["The rest of the states lies in shells that aren't named, such as most elements' outer s, or in no orbital, as between the atoms. At the conduction-band bottom it is so large that the named shells are a poor description. Most metals' empty p shells aren't projected on, so their neighbours' counts and shares take in part of that weight.", "The remaining notes are on the crystal's structure and ground state.", "Another structure of this formula, one from the Materials Project in space group Pmm2, lies 6 meV per atom below the crystal.", "In r²SCAN+rVV10, a gap as narrow as this crystal's is often half the real one, or less."]}, "run_times": {"this_property": ["Our DFT code, r²SCAN+rVV10 single point with density of states (8 atoms, 8×8×8 k-mesh, 15×15×15 k-mesh for the density of states): 62 s on 16 vCPUs (AMD EPYC)."]}}